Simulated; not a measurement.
{"formula": "Ti6Ge5", "space_group": "Ibam", "property": "electric field gradients and quadrupole couplings", "method": {"name": "r²SCAN", "program": "dft", "known_error": "In our tests on 74 crystals, 83 quadrupole couplings of various elements lay typically 10% from the measured ones, and within 25% four times in five, though small ones can be far off."}, "notes": ["The gradients are for atoms at rest. Vzz is the tensor's principal value of largest size. A coupling is the size of eQVzz/h, for the isotope's tabulated quadrupole moment Q (Stone, IAEA, INDC(NDS)-0833, 2021). A site's number counts its element's sites in the structure's order."], "caution": "Some of these results are doubtful; see the notes after them.", "values": {"sites": {"Ti1": {"Vzz_1e21_V_per_m2": -2.95, "asymmetry": 0.92, "Vzz_axis": "towards a neighbouring Ti", "isotope": "49Ti", "quadrupole_coupling_size_MHz": 17.6, "highest_NQR_line_MHz": 3.43}, "Ti2": {"Vzz_1e21_V_per_m2": 2.12, "asymmetry": 0.55, "Vzz_axis": "towards a neighbouring Ge", "isotope": "49Ti", "quadrupole_coupling_size_MHz": 12.6, "highest_NQR_line_MHz": 2.63}, "Ti3": {"Vzz_1e21_V_per_m2": -2.38, "asymmetry": 0.61, "Vzz_axis": "towards a neighbouring Ge", "isotope": "49Ti", "quadrupole_coupling_size_MHz": 14.2, "highest_NQR_line_MHz": 2.92}, "Ge1": {"Vzz_1e21_V_per_m2": -10.7, "asymmetry": 0.93, "isotope": "73Ge", "quadrupole_coupling_size_MHz": 50.9, "highest_NQR_line_MHz": 7.86}, "Ge2": {"Vzz_1e21_V_per_m2": -11.6, "asymmetry": 0.12, "isotope": "73Ge", "quadrupole_coupling_size_MHz": 55.0, "highest_NQR_line_MHz": 9.16}, "Ge3": {"Vzz_1e21_V_per_m2": -11.6, "asymmetry": 0.59, "isotope": "73Ge", "quadrupole_coupling_size_MHz": 55.1, "highest_NQR_line_MHz": 8.93}}}, "structure": {"cell": {"a": 7.932, "b": 16.881, "c": 5.21}, "sites": [["Ti", "8g", 0, 0.3087, 0.25], ["Ti", "8j", 0.1132, 0.142, 0], ["Ti", "8j", 0.242, 0.4372, 0], ["Ge", "4a", 0, 0, 0.25], ["Ge", "8j", 0.0974, 0.5678, 0], ["Ge", "8j", 0.2005, 0.7892, 0]], "relaxed_in": "r²SCAN", "starting_structure": "a measured one from the Crystallography Open Database"}, "ground_state": {"method": "r²SCAN", "program": "dft", "energy_above_hull_meV_per_atom": 15, "magnetic_order": "none"}, "notes_on_the_results": {"notes": ["At Ge1, Ge2 and Ge3, a coarser mesh of k-points may change the gradient by up to a quarter, or by 0.04 × 10²¹ V/m² where it is small.", "Where the asymmetry is near 1, Vzz's sign and axis say little."]}, "run_times": {"this_property": ["r²SCAN single point with electric field gradients, 2 runs (22 atoms): 15 s (320 k-points) and 27 s (512 k-points) on 16 vCPUs (AMD EPYC)."]}}